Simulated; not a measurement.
{"material": "P4/mbm Nb₃B₂(110) on Pm-3m NbRh₃(110)", "family": "joints between two conductors", "design": {"substrate": "NbRh3", "film": "Nb3B2", "fit": 1}, "method": "One abrupt interface between two stoichiometric slabs in vacuum, at 0 K, with the film strained to the substrate. Indices are on the axes of each space group's standard setting. Each crystal was relaxed beforehand in r²SCAN+rVV10 in VASP. The learned potential PET-MAD ranked its faces and endings, and with D3 chose the arrangement, and but for magnetic metals and some other magnets set the film's thinning and inner displacements and each slab's far face, which DFT holds as they are. r²SCAN+rVV10 in our DFT code (PAW, 480 eV, dipole correction) relaxed up to 6 Å on each side of the interface, and the same atoms of each slab alone, for up to three pairs of endings. The values are those of the pair with the highest work of separation less the cost of its two cuts, which is the potential's less what the bare slabs gain in DFT. That pair's bare substrate is then looked up in a table, made once beforehand, of the slabs that this library's calculations relaxed for the same cut of that face. The lowest in the same cell and on the same k-mesh is taken, unless one on another mesh, or in a smaller cell that tiles this one, is clearly lower. Any with more paired anions is passed over. The table's slab is run as it stands, in this cell and on this k-mesh, and here it's 0.32 J/m² lower than the search's own. So the work of separation, the substrate's bare levels and the contact potential are that slab's. The bare film is the search's own, and may not be its lowest.", "check_against_measurements": {"summary": "The works were compared with published values for 30 pairs. The 6 pairs of solid elements, whose values rest on estimated surface energies, were 0.27 J/m² off (root mean square), but the 24 of a metal on a carbide, nitride or boride, mostly measured as liquid drops and then raised by 28% (the median by which the solid metals' calculated surface energies exceed their liquids' measured surface tensions), were 1.3 J/m² too high on average, and their differences hardly beat predicting none (1.15 against 1.26 J/m²). The work functions of 41 faces, nearly all of elements, were 0.31 eV off, and 0.11 eV too low on average. Works between other compounds, and the distance, are unchecked. About a fifth of the library was added after this comparison: most of its magnets, ordered alloys and semimetals, every crystal of over 24 atoms, and those with Pr, Nd or a noble gas.", "properties": {"work of separation": {"bar": "missed, with an error in a change of 1.18 J/m², against a bar of 0.45 and 1.44 for predicting no change", "least_change_taken_as_resolved": "1.45 J/m²"}, "contact potential": {"bar": "missed, with an error in a change of 0.41 eV, against a bar of 0.30 and 0.82 for predicting no change", "least_change_taken_as_resolved": "0.45 eV"}}}, "warnings": ["Nothing tests how far the two crystals would react in time, or whether this interface could be grown. Other faces, endings or oxygen contents can give very different values."], "caution": "Some of these results are doubtful; see the notes after them.", "substrate": {"formula": "NbRh3", "space_group": "Pm-3m", "lattice_lengths_A": [3.86, 3.86, 3.86], "face": "(110)", "cells_in_the_ending": 1, "outer_planes_before_relaxing": "Rh, NbRh at 1.4 Å, Rh₂ at 2.7 Å (the cut goes through a plane of Rh₂, and leaves it partly filled, with Rh)", "on_the_relaxed_bare_face": "each element's outermost atom lies at a depth of 0.0 Å for Rh and 1.3 Å for Nb", "bare_work_function_eV": 4.34}, "film": {"formula": "Nb3B2", "space_group": "P4/mbm", "lattice_lengths_A": [6.195, 6.195, 3.289], "face": "(110)", "cells_in_the_ending": 1, "outer_planes_before_relaxing": "Nb, Nb at 0.6 Å, B at 1.3 Å, Nb₂B₂ at 2.2 Å (the cut goes through a plane of Nb₂, and leaves it partly filled, with Nb)", "on_the_relaxed_bare_face": "each element's outermost atom lies at a depth of 0.0 Å for Nb and 1.4 Å for B", "note": "The lattice lengths are the unstrained crystal's, and the bare levels the strained film's.", "bare_work_function_eV": 3.78}, "fit": "3 cells of Nb₃B₂(110) on 4 of NbRh₃(110), with [001] along [1-12], in 84.3 Å² and 170 atoms; the film is strained by +1.7% and −4.2% in the plane and +1.0% along its normal", "values": {"work_of_separation_J_per_m2": 4.79, "shortest_distance_across_A": 2.15, "contact_potential_eV": -0.56}, "standard_errors": {"work_of_separation_J_per_m2": 0.1, "shortest_distance_across_A": 0.11, "contact_potential_eV": 0.6}, "definitions": {"work_of_separation_J_per_m2": "The energy to part the interface into two relaxed slabs, with the film still strained.", "shortest_distance_across_A": "The shortest distance between an atom of the substrate and one of the film.", "contact_potential_eV": "The film's work function less the substrate's, on the bare faces that join.", "standard_errors": "Rough allowances for tied endings or joined cells, a field in a slab, charge in r²SCAN's bands or a semimetal's gap on the k-mesh. They aren't statistical, and leave out the method's own error."}, "search": ["the learned potential PET-MAD, with D3's dispersion, relaxed 80 placings of 9 pairs of endings, and has a work of separation of 5.44 J/m² for this one, against its own bare slabs", "NbRh₃ ends, before relaxing and in one cell of its face, in Rh, NbRh at 1.4 Å, Rh₂ at 2.7 Å (the cut goes through a plane of Rh₂, and leaves it partly filled, with Rh)", "Nb₃B₂ ends, before relaxing and in one cell of its face, in Nb, Nb at 0.6 Å, B at 1.3 Å, Nb₂B₂ at 2.2 Å (the cut goes through a plane of Nb₂, and leaves it partly filled, with Nb)"], "other_endings": ["with NbRh₃ ending in Rh₂, NbRh at 1.4 Å, Rh₂ at 2.7 Å and Nb₃B₂ ending in Nb, Nb₂ at 0.6 Å, Nb at 1.3 Å, B at 1.9 Å, the search's own cells rank 0.09 J/m² behind in the same DFT, and that pair was taken no further", "with NbRh₃ ending in Rh₂, NbRh at 1.4 Å, Rh₂ at 2.7 Å and Nb₃B₂ ending in B, Nb₂B₂ at 0.9 Å, B at 1.8 Å, Nb at 2.5 Å, the search's own cells rank 0.13 J/m² behind in the same DFT, and that pair was taken no further", "another pair of endings ties with the first, in this ranking or in the potential's alone, so its values could have come first"], "bonding": "shortest distance across 2.15 Å (B–Rh, the film's atom first); contacts within 1.17 times their covalent radii and 0.7 Å of both atoms' shortest: B–Rh 7.1 per nm² at 2.15–2.54 Å, Nb–Rh 30.9 per nm² at 2.48–3.13 Å, Nb–Nb 7.1 per nm² at 2.58–3.18 Å", "structure": {"cell_A": [[7.719, 5.458, 0.0], [-7.719, 5.458, 0.0], [0.0, 0.0, 40.32]], "symbols": "Rh Nb Rh Rh Rh Nb Rh Rh Rh Nb Rh Rh Rh Nb Rh Rh Rh Nb Rh Rh Rh Nb Rh Rh Rh Nb Rh Rh Rh Nb Rh Rh Rh Nb Rh Rh Rh Nb Rh Rh Rh Nb Rh Rh Rh Nb Rh Rh Rh Nb Rh Rh Rh Nb Rh Rh Rh Nb Rh Rh Rh Nb Rh Rh Rh Nb Rh Rh Rh Nb Rh Rh Rh Nb Rh Rh Rh Nb Rh Rh Nb Nb B Nb Nb B B B Nb Nb Nb Nb B Nb Nb B B B Nb Nb Nb Nb B Nb Nb B B B Nb Nb Nb Nb B Nb Nb B B B Nb Nb Nb Nb B Nb Nb B B B Nb Nb Nb Nb B Nb Nb B B B Nb Nb Nb Nb B Nb Nb B B B Nb Nb Nb Nb B Nb Nb B B B Nb Nb Nb Nb B Nb Nb B B B Nb Nb", "substrate_atoms": 80, "positions_from_the_learned_potential_A": [[5.8, 4.48, 6.74], [-3.86, 5.53, 7.97], [3.86, 2.75, 7.98], [-1.93, 6.85, 9.28], [5.79, 4.1, 9.3], [3.86, 2.73, 10.62], [-3.86, 5.46, 10.65], [-1.93, 9.55, 12.0], [-1.93, 6.82, 12.01], [-3.86, 5.46, 13.36], [3.86, 2.73, 13.36], [-1.93, 6.83, 14.71], [5.77, 4.08, 14.75], [3.84, 2.72, 16.09], [-3.87, 5.47, 16.07], [5.66, 4.07, 17.56], [-1.93, 6.82, 17.39], [-3.77, 5.53, 18.66], [-3.33, 8.05, 19.4], [-1.59, 1.44, 20.29], [1.94, 4.48, 6.74], [-0.0, 0.07, 7.97], [0.0, 2.75, 7.98], [1.93, 1.39, 9.28], [1.93, 4.1, 9.3], [-0.0, 2.73, 10.62], [-0.0, 0.0, 10.65], [1.93, 4.09, 12.0], [-5.79, 6.82, 12.01], [0.0, 0.0, 13.36], [0.0, 2.73, 13.36], [1.94, 1.38, 14.73], [1.95, 4.09, 14.72], [0.04, 2.74, 16.09], [-0.01, 0.02, 15.99], [1.98, 4.15, 17.47], [-5.73, 6.84, 17.6], [-0.08, 10.81, 18.47], [-0.03, 2.75, 18.73], [1.44, 6.15, 20.54], [-5.78, 4.48, 6.74], [-0.0, 5.53, 7.97], [0.0, 8.21, 7.98], [1.93, 6.85, 9.28], [-5.79, 4.1, 9.3], [-0.0, 8.19, 10.62], [-0.0, 5.46, 10.65], [1.93, 9.55, 12.0], [1.93, 6.82, 12.01], [0.0, 5.46, 13.36], [-0.0, 8.19, 13.36], [1.93, 6.83, 14.73], [1.92, 9.56, 14.72], [0.01, 8.21, 16.1], [0.03, 5.48, 16.06], [1.91, 9.55, 17.47], [1.97, 6.82, 17.55], [-0.07, 5.4, 18.71], [-0.05, 8.05, 18.88], [3.6, 7.85, 20.9], [-1.92, 4.48, 6.74], [3.86, 5.53, 7.97], [-3.86, 2.75, 7.98], [-1.93, 1.39, 9.28], [-1.93, 4.1, 9.3], [-3.86, 2.73, 10.62], [3.86, 5.46, 10.65], [-1.93, 4.09, 12.0], [5.79, 6.82, 12.01], [3.86, 5.46, 13.36], [-3.86, 2.73, 13.36], [5.78, 6.83, 14.71], [-1.92, 4.1, 14.71], [3.84, 8.17, 16.0], [3.85, 5.45, 16.13], [-1.89, 4.11, 17.38], [5.73, 6.81, 17.45], [3.82, 5.62, 18.97], [-3.78, 2.89, 18.58], [-1.76, 4.22, 20.36], [-4.06, 7.89, 33.58], [-4.09, 5.19, 32.93], [2.42, 4.18, 32.24], [2.02, 2.02, 31.44], [0.23, 4.55, 31.59], [-3.32, 6.84, 31.49], [-2.23, 5.3, 31.49], [2.37, 4.26, 30.51], [-4.06, 5.16, 29.91], [1.1, 6.05, 29.35], [-4.05, 7.88, 29.27], [1.09, 3.34, 28.66], [-2.77, 6.06, 28.03], [-3.13, 3.85, 27.1], [-4.98, 6.45, 27.1], [1.84, 5.0, 27.1], [2.92, 3.48, 27.1], [-2.76, 6.06, 26.18], [1.09, 3.33, 25.51], [-4.04, 7.89, 24.89], [1.07, 6.05, 24.9], [-4.04, 5.15, 24.3], [2.35, 4.26, 23.68], [2.03, 2.04, 22.68], [0.15, 4.64, 22.57], [-3.25, 6.79, 22.78], [-2.19, 5.29, 22.76], [2.34, 4.34, 21.98], [-4.03, 5.16, 21.34], [2.08, 3.37, 19.97], [-6.63, 6.07, 33.58], [1.06, 8.83, 32.93], [-0.15, 2.36, 32.24], [7.17, 5.65, 31.44], [-2.34, 2.73, 31.59], [-5.89, 5.02, 31.49], [-4.81, 3.48, 31.49], [-0.2, 2.44, 30.51], [1.09, 8.8, 29.91], [-1.47, 4.23, 29.35], [-6.63, 6.06, 29.27], [-1.49, 1.52, 28.66], [-5.34, 4.24, 28.03], [2.01, 7.49, 27.1], [0.17, 10.09, 27.1], [-0.73, 3.18, 27.1], [0.35, 1.66, 27.1], [-5.34, 4.24, 26.18], [-1.47, 1.51, 25.51], [-6.63, 6.07, 24.89], [-1.46, 4.24, 24.88], [1.07, 8.79, 24.28], [-0.18, 2.43, 23.58], [7.17, 5.65, 22.72], [-2.37, 2.8, 22.72], [-5.91, 5.02, 22.72], [-4.82, 3.48, 22.78], [-0.16, 2.37, 21.75], [1.11, 8.85, 21.14], [-6.45, 6.19, 20.48], [-1.48, 9.71, 33.58], [-1.51, 7.01, 32.93], [5.0, 6.0, 32.24], [4.6, 3.83, 31.44], [2.8, 6.37, 31.59], [-0.75, 8.66, 31.49], [0.34, 7.12, 31.49], [4.94, 6.07, 30.51], [-1.49, 6.98, 29.91], [3.67, 7.87, 29.35], [-1.48, 9.7, 29.27], [3.66, 5.16, 28.66], [-0.19, 7.88, 28.03], [-0.56, 5.67, 27.1], [-2.4, 8.27, 27.1], [4.41, 6.82, 27.1], [5.49, 5.3, 27.1], [-0.19, 7.88, 26.18], [3.66, 5.15, 25.52], [-1.5, 9.69, 24.88], [3.67, 7.89, 24.92], [-1.47, 6.97, 24.28], [4.95, 6.03, 23.64], [4.54, 3.8, 22.59], [2.75, 6.46, 22.81], [-0.75, 8.63, 22.61], [0.33, 7.14, 22.67], [4.93, 6.01, 21.84], [-1.49, 6.9, 21.11], [-1.6, 9.74, 20.46]], "relaxed_positions_A": [[5.8, 4.48, 6.74], [-3.86, 5.53, 7.97], [3.86, 2.75, 7.98], [-1.93, 6.85, 9.28], [5.79, 4.1, 9.3], [3.86, 2.73, 10.62], [-3.86, 5.46, 10.65], [-1.93, 9.55, 12.0], [-1.93, 6.82, 12.01], [-3.86, 5.46, 13.36], [3.86, 2.73, 13.36], [-1.93, 6.83, 14.72], [5.77, 4.09, 14.76], [3.83, 2.72, 16.1], [-3.87, 5.47, 16.09], [5.69, 4.05, 17.59], [-1.92, 6.83, 17.42], [-3.78, 5.51, 18.66], [-3.39, 8.0, 19.41], [-1.63, 1.42, 20.27], [1.94, 4.48, 6.74], [-0.0, 0.07, 7.97], [0.0, 2.75, 7.98], [1.93, 1.39, 9.28], [1.93, 4.1, 9.3], [-0.0, 2.73, 10.62], [-0.0, 0.0, 10.65], [1.93, 4.09, 12.0], [-5.79, 6.82, 12.01], [0.0, 0.0, 13.36], [0.0, 2.73, 13.36], [1.93, 1.37, 14.73], [1.94, 4.1, 14.72], [0.02, 2.74, 16.09], [-0.01, 0.03, 16.01], [1.95, 4.15, 17.45], [-5.75, 6.85, 17.58], [-0.07, 10.8, 18.49], [-0.03, 2.75, 18.75], [1.4, 6.18, 20.58], [-5.78, 4.48, 6.74], [-0.0, 5.53, 7.97], [0.0, 8.21, 7.98], [1.93, 6.85, 9.28], [-5.79, 4.1, 9.3], [-0.0, 8.19, 10.62], [-0.0, 5.46, 10.65], [1.93, 9.55, 12.0], [1.93, 6.82, 12.01], [0.0, 5.46, 13.36], [0.0, 8.19, 13.36], [1.94, 6.83, 14.74], [1.93, 9.56, 14.72], [0.01, 8.2, 16.1], [0.02, 5.48, 16.06], [1.93, 9.54, 17.48], [1.95, 6.82, 17.58], [-0.07, 5.42, 18.71], [-0.03, 8.07, 18.87], [3.59, 7.86, 20.91], [-1.92, 4.48, 6.74], [3.86, 5.53, 7.97], [-3.86, 2.75, 7.98], [-1.93, 1.39, 9.28], [-1.93, 4.1, 9.3], [-3.86, 2.73, 10.62], [3.86, 5.46, 10.65], [-1.93, 4.09, 12.0], [5.79, 6.82, 12.01], [3.86, 5.46, 13.36], [-3.86, 2.73, 13.36], [5.78, 6.82, 14.72], [-1.92, 4.11, 14.71], [3.84, 8.16, 15.99], [3.85, 5.45, 16.16], [-1.89, 4.09, 17.4], [5.73, 6.8, 17.46], [3.83, 5.56, 18.93], [-3.79, 2.86, 18.6], [-1.7, 4.19, 20.39], [-4.04, 7.9, 33.63], [-4.07, 5.21, 32.98], [2.44, 4.19, 32.29], [2.04, 2.03, 31.48], [0.25, 4.56, 31.63], [-3.31, 6.85, 31.54], [-2.22, 5.32, 31.53], [2.38, 4.27, 30.55], [-4.05, 5.17, 29.95], [1.11, 6.07, 29.39], [-4.04, 7.89, 29.31], [1.1, 3.35, 28.7], [-2.75, 6.07, 28.07], [-3.12, 3.86, 27.14], [-4.96, 6.46, 27.14], [1.85, 5.01, 27.14], [2.93, 3.5, 27.14], [-2.74, 6.07, 26.22], [1.11, 3.34, 25.56], [-4.03, 7.89, 24.92], [1.08, 6.08, 24.93], [-4.03, 5.16, 24.34], [2.36, 4.27, 23.72], [2.04, 2.05, 22.71], [0.16, 4.65, 22.6], [-3.24, 6.79, 22.8], [-2.18, 5.29, 22.78], [2.36, 4.33, 21.99], [-3.99, 5.18, 21.33], [2.07, 3.37, 19.99], [-6.62, 6.08, 33.63], [1.07, 8.85, 32.98], [-0.14, 2.37, 32.29], [7.18, 5.67, 31.48], [-2.33, 2.75, 31.63], [-5.88, 5.03, 31.54], [-4.79, 3.5, 31.53], [-0.19, 2.45, 30.55], [1.1, 8.81, 29.95], [-1.46, 4.25, 29.39], [-6.61, 6.07, 29.31], [-1.47, 1.53, 28.7], [-5.33, 4.25, 28.07], [2.03, 7.5, 27.14], [0.18, 10.1, 27.14], [-0.72, 3.19, 27.14], [0.36, 1.68, 27.14], [-5.33, 4.25, 26.22], [-1.46, 1.52, 25.57], [-6.61, 6.08, 24.92], [-1.45, 4.25, 24.93], [1.09, 8.8, 24.3], [-0.15, 2.44, 23.63], [7.19, 5.65, 22.73], [-2.35, 2.8, 22.74], [-5.89, 5.04, 22.75], [-4.79, 3.51, 22.79], [-0.17, 2.39, 21.76], [1.11, 8.89, 21.16], [-6.41, 6.22, 20.49], [-1.47, 9.72, 33.63], [-1.5, 7.03, 32.98], [5.01, 6.01, 32.29], [4.61, 3.85, 31.48], [2.82, 6.38, 31.63], [-0.73, 8.67, 31.54], [0.35, 7.14, 31.53], [4.96, 6.09, 30.55], [-1.47, 6.99, 29.95], [3.69, 7.89, 29.39], [-1.46, 9.71, 29.31], [3.67, 5.17, 28.7], [-0.18, 7.89, 28.07], [-0.55, 5.68, 27.14], [-2.39, 8.28, 27.14], [4.43, 6.83, 27.14], [5.51, 5.32, 27.14], [-0.18, 7.89, 26.21], [3.68, 5.16, 25.56], [-1.47, 9.7, 24.91], [3.68, 7.9, 24.96], [-1.46, 6.98, 24.3], [4.98, 6.04, 23.68], [4.56, 3.8, 22.63], [2.77, 6.46, 22.82], [-0.74, 8.65, 22.65], [0.34, 7.16, 22.67], [4.95, 6.01, 21.87], [-1.48, 6.92, 21.14], [-1.61, 9.72, 20.48]], "largest_force_eV_per_A": 0.054}, "notes_on_the_results": {"warnings": ["The joined cell has rearranged, moving an atom of Rh in NbRh₃ by 2.8 Å and an atom of Nb in Nb₃B₂ by 1.9 Å, and another search could end elsewhere.", "Alone, the slab of NbRh₃ has rearranged, moving an atom of Rh by 2.8 Å. Its bare levels are that slab's, and the work is measured against it.", "The method joins the film to the table's slab again only where under 0.5 J/m² of work is left, so this joined cell is the search's own, and may not be the lowest. A lower one would have a higher work, and could have another line-up and dipole.", "The comparison with measurements had each search's own bare slabs and joined cell, so it doesn't test a work that is found this way."]}, "run_times": ["structure search with the learned potential PET-MAD and D3 (170 atoms): 578 s on 16 vCPUs (Intel Xeon).", "r²SCAN+rVV10 relaxation of a slab in our DFT code, 8 runs (80 to 170 atoms): 68 to 776 s each on 16 vCPUs (AMD EPYC, Intel Xeon).", "r²SCAN+rVV10 single point of a slab in our DFT code, 3 runs (170 atoms): 210 to 348 s each on 60 vCPUs (AMD EPYC, Intel Xeon).", "r²SCAN+rVV10 single point of a slab in our DFT code, 5 runs (80 to 90 atoms): 68 to 139 s each on 16 vCPUs (AMD EPYC).", "r²SCAN+rVV10 single point of the table's slab in our DFT code (80 atoms): 76 s on 16 vCPUs (Intel Xeon)."]}